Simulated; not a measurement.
{"material": "Pm-3m Ti₃InN(100) on Fm-3m Fe₃Al(100)", "family": "joints between two conductors", "design": {"substrate": "Fe3Al", "film": "Ti3InN", "fit": 1}, "method": "One abrupt interface between two stoichiometric slabs in vacuum, at 0 K, with the film strained to the substrate. Indices are on the axes of each space group's standard setting. Each crystal was relaxed beforehand in r²SCAN+rVV10 in VASP. The learned potential PET-MAD ranked its faces and endings, and with D3 chose the arrangement, and but for magnetic metals and some other magnets set the film's thinning and inner displacements and each slab's far face, which DFT holds as they are. r²SCAN+rVV10 in our DFT code (PAW, 480 eV, dipole correction) relaxed up to 6 Å on each side of the interface, and the same atoms of each slab alone, for up to three pairs of endings. The values are those of the pair with the highest work of separation less the cost of its two cuts, which is the potential's less what the bare slabs gain in DFT.", "check_against_measurements": {"summary": "The works were compared with published values for 30 pairs. The 6 pairs of solid elements, whose values rest on estimated surface energies, were 0.27 J/m² off (root mean square), but the 24 of a metal on a carbide, nitride or boride, mostly measured as liquid drops and then raised by 28% (the median by which the solid metals' calculated surface energies exceed their liquids' measured surface tensions), were 1.3 J/m² too high on average, and their differences hardly beat predicting none (1.15 against 1.26 J/m²). The work functions of 41 faces, nearly all of elements, were 0.31 eV off, and 0.11 eV too low on average. Works between other compounds, and the distance, are unchecked. About a fifth of the library was added after this comparison: most of its magnets, ordered alloys and semimetals, every crystal of over 24 atoms, and those with Pr, Nd or a noble gas.", "properties": {"work of separation": {"bar": "missed, with an error in a change of 1.18 J/m², against a bar of 0.45 and 1.44 for predicting no change", "least_change_taken_as_resolved": "1.45 J/m²"}, "contact potential": {"bar": "missed, with an error in a change of 0.41 eV, against a bar of 0.30 and 0.82 for predicting no change", "least_change_taken_as_resolved": "0.45 eV"}}}, "warnings": ["r²SCAN often makes a magnetic metal's moments too large, as it may Fe₃Al's.", "Nothing tests how far the two crystals would react in time, or whether this interface could be grown. Other faces, endings or oxygen contents can give very different values."], "substrate": {"formula": "Fe3Al", "space_group": "Fm-3m", "lattice_lengths_A": [5.755, 5.755, 5.755], "face": "(100)", "cells_in_the_ending": 1, "outer_planes_before_relaxing": "Fe₂, FeAl at 1.4 Å, Fe₂ at 2.9 Å", "on_the_relaxed_bare_face": "each element's outermost atom lies at a depth of 0.0 Å for Fe and 1.5 Å for Al", "bare_work_function_eV": 4.05}, "film": {"formula": "Ti3InN", "space_group": "Pm-3m", "lattice_lengths_A": [4.179, 4.179, 4.179], "face": "(100)", "cells_in_the_ending": 1, "outer_planes_before_relaxing": "Ti₂N, TiIn at 2.1 Å", "on_the_relaxed_bare_face": "each element's outermost atom lies at a depth of 0.0 Å for N, 0.3 Å for Ti and 2.3 Å for In", "note": "The lattice lengths are the unstrained crystal's, and the bare levels the strained film's.", "bare_work_function_eV": 3.6}, "fit": "1 cell of Ti₃InN(100) on 1 of Fe₃Al(100), with [001] along [011], in 16.6 Å² and 31 atoms; the film is strained by −2.6% and −2.6% in the plane and +3.5% along its normal", "values": {"work_of_separation_J_per_m2": 5.14, "shortest_distance_across_A": 1.96, "contact_potential_eV": -0.45}, "standard_errors": {}, "definitions": {"work_of_separation_J_per_m2": "The energy to part the interface into two relaxed slabs, with the film still strained.", "shortest_distance_across_A": "The shortest distance between an atom of the substrate and one of the film.", "contact_potential_eV": "The film's work function less the substrate's, on the bare faces that join."}, "search": ["the learned potential PET-MAD, with D3's dispersion, relaxed 32 placings of 4 pairs of endings, and has a work of separation of 7.61 J/m² for this one", "Fe₃Al ends, before relaxing and in one cell of its face, in Fe₂, FeAl at 1.4 Å, Fe₂ at 2.9 Å", "Ti₃InN ends, before relaxing and in one cell of its face, in Ti₂N, TiIn at 2.1 Å", "the potential has no spin, and was given Cr in place of Fe", "in the search, magnetic Fe₃Al kept its bulk's structure throughout"], "other_endings": [], "bonding": "shortest distance across 1.96 Å (N–Fe, the film's atom first); contacts within 1.17 times their covalent radii and 0.7 Å of both atoms' shortest: N–Fe 6.0 per nm² at 1.96 Å, Ti–Fe 54.4 per nm² at 2.54–3.02 Å, Ti–Al 6.0 per nm² at 2.98 Å", "magnetism": ["bulk Fe₃Al is ferromagnetic, with 2.6 µB on Fe and 7.3 µB for each formula unit, which came lowest from 10 collinear starts in VASP's r²SCAN before it was relaxed, by 131 meV for each magnetic atom; longer and non-collinear orders weren't tried, and the real crystal's may differ", "in our DFT code's spheres, which differ from VASP's, its magnetic atoms nearest the interface have 1.9 to 2.1 µB on Fe, against 3.1 µB on Fe at the bare face; inside the slab they have 2.6 µB on Fe", "with spins started as in the bulk, the joined cell has 27.8 µB, and its parts 31.3"], "moments_of_the_structures_atoms_bohr_magnetons": [3.01, -0.1, 2.55, 2.55, 2.61, -0.11, 2.64, 2.61, 2.62, -0.11, 2.63, 2.61, 2.69, -0.09, 1.92, 2.11, -0.2, 0.02, 0.03, 0.03, -0.0, 0.27, -0.01, 0.01, 0.02, 0.0, -0.27, 0.02, -0.31, -0.33, 0.02], "structure": {"cell_A": [[4.069, 0.0, 0.0], [0.0, 4.069, 0.0], [0.0, 0.0, 35.84]], "symbols": "Fe Al Fe Fe Fe Al Fe Fe Fe Al Fe Fe Fe Al Fe Fe Ti In Ti Ti N Ti In Ti Ti N Ti In Ti Ti N", "substrate_atoms": 16, "positions_from_the_learned_potential_A": [[0.0, 0.0, 6.56], [2.03, 2.03, 6.56], [2.03, -0.0, 8.0], [-0.0, 2.03, 8.0], [2.03, 2.03, 9.44], [0.0, -0.0, 9.44], [-0.0, 2.03, 10.88], [2.03, -0.0, 10.88], [0.0, 0.0, 12.32], [2.03, 2.03, 12.32], [2.03, -0.0, 13.76], [0.0, 2.03, 13.76], [2.03, 2.03, 15.2], [0.0, 0.0, 15.2], [-0.0, 2.03, 16.63], [2.03, -0.0, 16.63], [2.02, 4.07, 29.04], [4.06, 2.03, 29.28], [2.03, 2.03, 27.05], [4.05, 4.06, 27.05], [2.02, 4.07, 26.95], [2.03, 4.07, 24.85], [4.06, 2.03, 24.85], [2.03, 2.04, 22.72], [4.06, 4.07, 22.72], [2.02, 0.0, 22.72], [2.03, 4.07, 20.61], [4.06, 2.03, 20.59], [2.03, 2.04, 18.23], [4.07, 0.0, 18.23], [2.03, 4.07, 18.61]], "relaxed_positions_A": [[0.0, 0.0, 6.56], [2.03, 2.03, 6.56], [2.03, 0.0, 8.0], [0.0, 2.03, 8.0], [2.03, 2.03, 9.44], [0.0, 0.0, 9.44], [0.0, 2.03, 10.88], [2.03, 0.0, 10.88], [0.0, 0.0, 12.33], [2.03, 2.03, 12.34], [2.04, 0.0, 13.81], [-0.0, 2.03, 13.78], [2.03, 2.04, 15.22], [0.0, 0.0, 15.25], [-0.0, 2.03, 16.72], [2.03, 0.0, 16.6], [2.02, 4.07, 29.06], [4.05, 2.03, 29.29], [2.02, 2.03, 27.06], [4.05, 4.07, 27.06], [2.02, 4.07, 26.96], [2.03, 4.07, 24.87], [4.06, 2.04, 24.86], [2.03, 2.03, 22.73], [4.06, 4.07, 22.73], [2.03, 0.0, 22.71], [2.03, 4.07, 20.59], [4.06, 2.03, 20.54], [2.03, 2.04, 18.24], [4.06, 0.0, 18.23], [2.03, 4.07, 18.56]], "largest_force_eV_per_A": 0.077}, "run_times": ["structure search with the learned potential PET-MAD and D3 (31 atoms): 97 s on 16 vCPUs (Intel Xeon).", "r²SCAN+rVV10 relaxation of a slab in our DFT code, 3 runs (15 to 31 atoms): 37 to 213 s each on 16 vCPUs (AMD EPYC, Intel Xeon).", "r²SCAN+rVV10 single point of a slab in our DFT code (31 atoms): 1,220 s on 16 vCPUs (Intel Xeon).", "r²SCAN+rVV10 single point of a slab in our DFT code, 2 runs (15 to 16 atoms): 17 to 23 s each on 16 vCPUs (AMD EPYC, Intel Xeon)."]}